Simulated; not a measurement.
{"formula": "Ga2SiSe", "space_group": "I-42d", "property": "point defect", "of": {"defect": "Mg on Ga's site"}, "method": {"name": "DD-RSH-CAM supercell at one k-point, with the atoms held where r²SCAN left them after a search in PBEsol, and corrected for its size", "program": "VASP 6.6.1, with our DFT code for the band gap and the permittivities, and pydefect 0.10.1 for the correction", "known_error": "Four deep acceptors' levels were 0.4 to 1.2 eV deeper than measured."}, "notes": ["Charges from +1 to −1 were calculated, in a supercell of 48 atoms whose images lie 10.7 Å apart. There, at one mean-value k-point, away from Γ, VASP relaxed nine defect structures with PBEsol, and then, with r²SCAN, the best at each charge that the defect held. A relaxation stops, often at its first step in the second functional, once it is predicted to gain under 4 meV more in the first or 8 meV in the second, and that gain is counted. One that runs out of steps may have up to 50 meV left. The size correction (after Kumagai and Oba) uses a static permittivity of 14.1 to 14.6 by axis.", "This Mg has no valence electron left to give once the defect's charge is −1, so at +1 the further holes are on the host's atoms. Only the nearest neighbours are listed, so longer bonds may be left out.", "The remaining notes are on the crystal's structure and ground state.", "The gap in r²SCAN is typically 20 to 30% too narrow, by our tests."], "caution": "Some of these results are doubtful; see the notes after them.", "structure": {"cell": {"a": 5.679, "c": 11.481}, "sites": [["Ga", "8d", 0.2233, 0.25, 0.125], ["Si", "4a", 0, 0, 0], ["Se", "4b", 0, 0, 0.5]], "relaxed_in": "r²SCAN", "starting_structure": "a calculated one from the Alexandria database"}, "values": {"host_band_gap_eV": 1.83, "stable_charges": [0, -1], "transition_levels": [{"charges": "0/-1", "above_valence_band_eV": 0.61, "below_conduction_band_eV": 1.22}]}, "ground_state": {"method": "r²SCAN", "program": "our DFT code", "energy_above_hull_meV_per_atom": 37, "magnetic_order": "none"}, "notes_on_the_results": {"notes": ["VASP then ran DD-RSH-CAM on three of the defect's structures and on the perfect cell, with the atoms held. Those are the states that were stable in r²SCAN or might become so, and the hybrid hasn't tested any other charge. The valence-band top is the perfect cell's highest level, moved by r²SCAN's step from its k-point to the true top, and the gap of 1.8 eV is DD-RSH-CAM's by our DFT code. DD-RSH-CAM's share of exact exchange falls from 100% at short range to 9% at long range, which is the inverse of the crystal's electronic permittivity, and is half way between at 0.4 Å.", "A carrier is widely spread in the hybrid. In so small a cell its exchange with itself and the size correction then make its level too deep, so that isn't settled.", "A charge of +1 isn't counted, since its last carriers are probably the band's own, which only so small a cell holds near the defect.", "As the Fermi level rises through the gap, the defect's charge seems to go from +1 to 0, then −1. (+1/0) isn't settled, and came out 0.07 eV above the valence-band top and 1.76 eV below the conduction-band bottom. (0/−1) lies 0.61 eV above the valence-band top and 1.22 eV below the conduction-band bottom.", "Counting from the valence-band top, the study from r²SCAN's energies, in HSE06's gap of 1.8 eV, has (0/−1) at 0.36 eV. That puts (0/−1) 1.39 eV below HSE06's conduction-band bottom.", "At a charge of −1, it has 2 Si at 2.54 Å and 2 Se at 2.57 Å, where Ga had 2 Si at 2.38 Å and 2 Se at 2.56 Å, and lies 0.3 Å off the site. At a charge of 0, with one unpaired electron and 50% of the atoms' spin on two Si, it has 2 Se at 2.56 Å and 2 Si at 2.58 to 2.66 Å, where Ga had 2 Si at 2.38 Å and 2 Se at 2.56 Å, and lies 0.3 Å off the site. At a charge of +1, it has 2 Se at 2.54 Å and 2 Si at 2.60 to 2.77 Å, where Ga had 2 Si at 2.38 Å and 2 Se at 2.56 Å, and lies 0.3 Å off the site.", "At a charge of +1 a carrier has a wide orbital, which in so small a cell gains up to 0.16 eV too much by exchange with itself, so it may be bound that much less."]}, "run_times": {"this_property": ["Our DFT code, r²SCAN DFPT permittivity and Born charges with their ground state (8 atoms, 147 k-points, further k-points of its own for the field's response): 35 s on 16 vCPUs (AMD EPYC).", "Our DFT code, RPA@r²SCAN dielectric matrix at one q-point with its ground state (8 atoms, 4 k-points, 772 empty bands, 150 eV screening cutoff): 13 s on 16 vCPUs (AMD EPYC).", "Our DFT code, DD-RSH-CAM single point (8 atoms, 75 k-points): 35 s on 16 vCPUs (AMD EPYC).", "Our DFT code, DD-RSH-CAM's screened stand-in single point with band energies (8 atoms, 75 k-points, bands at 2 k-points): 48 s on 16 vCPUs (AMD EPYC).", "Our DFT code, r²SCAN single point (8 atoms, 75 k-points): 6 s on 4 vCPUs (AMD EPYC).", "Our DFT code, HSE06 single point with band energies (8 atoms, 75 k-points, bands at 2 k-points): 37 s on 16 vCPUs (AMD EPYC).", "Our DFT code, r²SCAN single point with band energies (8 atoms, 5×5×5 k-mesh, bands at 4 k-points): 9 s on 4 vCPUs (AMD EPYC).", "Our DFT code, r²SCAN DFPT Γ-point phonons, permittivity and Born charges with their ground state (8 atoms, 147 k-points, further k-points of its own for the field's response): 42 s on 16 vCPUs (AMD EPYC).", "pydefect, finite-size charge corrections, 10 runs: 2 to 3 s each on 4 vCPUs (AMD EPYC), summing to 21 s.", "Its runs, timed or not, include those on the perfect crystal, and the semilocal search for the defect's structures."]}}